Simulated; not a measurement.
{"formula": "TlInGa2F8", "space_group": "P-3m1", "property": "refractive index and optical absorption", "method": {"name": "r²SCAN by independent particles, moved to HSE06's gap, without excitons, local fields, phonons or spin–orbit coupling", "program": "dft", "known_error": "In our tests on 54 crystals with direct gaps over 1.2 eV, it missed the refractive index measured below the gap by 3% on average, while Abbe numbers were about a quarter too high, and absorption near the edge was often only half the measured."}, "notes": ["If p, d or f levels of Tl form a band edge, spin–orbit coupling mixes them, which can brighten a weak or forbidden transition, though not one that parity forbids.", "The onsets rest on HSE06's gap, which is too narrow in such halides, and leave out excitons, which lower a real edge and so take back part of that error. In our tests on five, that gap lay from 1.5 eV under the measured edge of absorption to 0.3 above it.", "In our tests on five halides of Tl or Pb, HSE06's gap with the coupling was 0.4 to 1.0 eV narrower than the measured one.", "The remaining notes are on the crystal's structure and ground state.", "Without spin–orbit coupling, the gap in r²SCAN of a halide of Tl or Pb is typically about 10% too narrow."], "caution": "Some of these results are doubtful; see the notes after them.", "structure": {"cell": {"a": 6.014, "c": 8.5}, "sites": [["Tl", "1a", 0, 0, 0], ["In", "1b", 0, 0, 0.5], ["Ga", "2d", "1/3", "2/3", 0.1911], ["F", "2d", "1/3", "2/3", 0.9829], ["F", "6i", 0.1724, 0.8276, 0.2614]], "relaxed_in": "r²SCAN", "starting_structure": "a calculated one from the Alexandria database"}, "values": {"refractive_index_at_long_wavelengths": 1.52, "electronic_permittivity": 2.32, "refractive_index_at_589_nm": 1.56, "refractive_index_at_589_nm_by_polarisation": {"across c": 1.56, "along c": 1.55}, "birefringence_at_long_wavelengths": 0.0, "birefringence_at_589_nm": 0.005, "abbe_number": 23, "onset_of_direct_absorption_at_1_per_μm_eV": 4.34, "onset_above_band_gap_eV": 0.03, "onset_of_direct_absorption_at_10_per_μm_eV": 4.57, "direct_absorption_at_589_nm_per_μm": 0, "efficiency_of_an_ideal_solar_cell_0.5_μm_thick_by_direct_absorption_percent": 0.0}, "ground_state": {"method": "r²SCAN", "program": "dft", "energy_above_hull_meV_per_atom": 150, "magnetic_order": "none"}, "notes_on_the_results": {"notes": ["Every transition is moved up by 0.65 eV, which makes the least direct gap 4.34 eV, as in HSE06. The band gap in HSE06 is 4.31 eV, and without phonons nothing is absorbed between the two.", "The transition across r²SCAN's least direct gap, at M, is weak: its Kane energy 2|p|²/m is 0.84 eV, as a mean over polarisations (1.1 across c and 0.24 along c). The first transition at that point whose mean Kane energy is 1 eV or more lies 1.60 eV higher.", "The polarisations' onsets lie close together: their spread, from where one reaches 1 per μm to where all do, is 0.05 eV.", "Up to 11 eV, the mean ε₂, smoothed by 0.1 eV, has peaks of 1.7 at 5.4 eV, 2.5 at 6.4 eV, 2.0 at 8.2 eV and 1.2 at 9.7 eV.", "Spin–orbit coupling, which is left out, narrows the least direct gap by 0.09 eV, and may move the onsets by as much.", "The remaining notes are on the crystal's structure and ground state.", "The crystal's relaxation began in space group P-3 with 12 atoms in the primitive cell, and ended within 0.03 Å of the higher symmetry of space group P-3m1."]}, "run_times": {"this_property": ["HSE06 single point with band energies (12 atoms, 18 k-points, bands at 2 k-points): 14 s on 16 vCPUs (Intel Xeon).", "r²SCAN single point with independent-particle optics (12 atoms, 81 k-points, 105 bands, k·p interpolation between the k-points): 41 s on 4 vCPUs (Intel Xeon).", "r²SCAN single point with independent-particle optics (12 atoms, 81 k-points, 1 k-point for the optics, 27 empty bands): 18 s on 4 vCPUs (Intel Xeon).", "Together these used 7.7 vCPU-minutes."]}}